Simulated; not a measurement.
{"formula": "PdAu2Sn2", "space_group": "C2/c", "property": "Mössbauer parameters", "of": {"nucleus": "119Sn"}, "method": {"name": "r²SCAN", "program": "dft", "known_error": "In our tests its isomer shifts missed 27 measured ones by 0.12 mm/s on average, and its splittings were typically a quarter off, and too large for tin(II)."}, "notes": ["The parameters are for atoms at rest. Velocities are for the γ ray of 23.87 keV. The splitting has the sign of eQVzz, for the excited level's tabulated quadrupole moment Q of −132 mb (Stone, IAEA, INDC(NDS)-0833, 2021).", "The isomer shift is against CaSnO₃ or SnO₂, from the density at the nucleus by a straight line that is fitted to the measured shifts of 27 sites. How well it ranks similar crystals hasn't been tested.", "Spin–orbit coupling is left out, which can move the gradients at and beside Au and Sn. In our tests it moved some heavy elements' by next to nothing, and Bi's in Bi₂Se₃ by over half."], "values": {"sites": {"Sn": {"isomer_shift_mm_per_s": 2.39, "quadrupole_splitting_mm_per_s": -0.75, "Vzz_1e21_V_per_m2": 8.58, "asymmetry": 0.55, "Vzz_axis": "at 55° to its shortest bond (to Au)"}}}, "structure": {"cell": {"a": 8.973, "b": 6.729, "c": 7.067, "beta": 110.84}, "sites": [["Pd", "4e", 0, 0.2247, 0.25], ["Au", "8f", 0.1117, 0.3821, 0.9495], ["Sn", "8f", 0.1609, 0.0976, 0.6521]], "relaxed_in": "r²SCAN", "starting_structure": "a calculated one from the Alexandria database"}, "ground_state": {"method": "r²SCAN", "program": "dft", "energy_above_hull_meV_per_atom": 89, "magnetic_order": "none"}, "notes_on_the_results": {"notes": ["By Löwdin's projections, Sn's valence shell holds 1.64 s and 2.57 p electrons, of which the p orbital along the axis of Vzz holds 0.80 electrons, and the two across it 0.88 each on average. These counts move charge from anions to cations, so they compare only between sites with like neighbours, and to about 0.03 electron. In our tests an imbalance of under 0.2 electron followed the gradient poorly. In a few test crystals an s electron was worth about +3.6 mm/s of shift, and a p electron −0.4."]}, "run_times": {"this_property": ["r²SCAN single point with electric field gradients, 2 runs (10 atoms): 20 s (980 k-points) and 77 s (1,920 k-points) on 16 vCPUs.", "r²SCAN single point (10 atoms, 432 k-points): 28 s on 16 vCPUs (Intel Xeon).", "Together these used 33 vCPU-minutes."]}}